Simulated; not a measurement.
{"material": "amorphous La₂Si₂O₇ on GaN", "family": "amorphous insulators on GaN and silicon carbide", "design": {"channel": "GaN", "host": "Si", "guest": "La", "share": 0.5, "nitrogen": 0}, "what": "one cell of amorphous La₂Si₂O₇", "formula": "La18O63Si18", "method": "Quenched from the melt with the learned potential PET-MAD, which also gave the vibrations, and relaxed with its cell in r²SCAN (our DFT code). The gap with vibrations is from one snapshot, so its difference from the gap at rest is noisy. A gap is at Γ. It passes over one filled level for every 20 anions, and up to as many empty ones that are spread over fewer than ten atoms. The optical permittivity is from r²SCAN in VASP.", "check_against_measurements": {"summary": "Barriers for holes were compared with 18 photoemission values from three groups, mostly of simple oxides on GaN. A change of insulator within one group's values was 0.63 eV off, against 1.03 eV for predicting no change, but among the metal oxides alone it was hardly better than predicting no change. Barriers for electrons failed the same check (1.6 eV off, no better than no change), and oxynitrides, the interface's own dipole and the other properties are unchecked.", "properties": {"barrier for holes": {"bar": "missed, with an error in a change of 0.63 eV, where 0.5 was allowed and predicting no change gives 1.03", "least_change_taken_as_resolved": "0.65 eV"}}, "failed": {"barrier for electrons": "an error in a change of 1.63 eV, against a bar of 0.50 and 1.60 for predicting no change"}}, "known_limit": "Against 12 measured cases on GaN and SiC, ten of this method's conduction edges were within about 0.8 eV, as often high as low. MgO's was about 3 eV too low, and that of an oxide of Al and Ti 1.5 eV too high. So a change in the barrier for electrons between insulators was no better than predicting none.", "caveats": ["By our own rule, a cell is partly crystallised if its cations' strongest Bragg peak is over half a perfect crystal's. Glassy ones have 0.15 to 0.4 of it, and some lie between.", "The hybrid's gaps of these glasses can miss those of real films by about 2 eV either way. Silica's is 9.9 eV against a measured 8.9 (Afanas'ev and Stesmans, 2000), and MgO's barriers on GaN are 2.3 eV for holes and 0.1 for electrons, against a measured 1.2 and 2.8 (Supardan and colleagues, 2019)."], "quench_ps": 14.4, "partly_crystallised": false, "density_g_cm3": 4.508, "optical_permittivity_zz": 3.163, "gap_ev": {"r2scan": 4.47, "hse06": 5.564, "dielectric_dependent_pbe0": 6.93, "dielectric_dependent_pbe0_with_vibrations": 6.592}, "cations": {"La": {"anions_around": 7.111, "median_bond_angstrom": 2.497}, "Si": {"anions_around": 4.0, "median_bond_angstrom": 1.63}}, "largest_force_left_ev_angstrom": 0.035, "structure_from_learned_potential": {"lattice_angstrom": [[11.376, 0.0, 0.0], [0.0, 11.376, 0.0], [0.0, 0.0, 11.376]], "sites_fractional": [["O", 0.7782, 0.6702, 0.2765], ["Si", 0.9172, 0.9564, 0.8479], ["O", 0.1546, 0.3239, 0.729], ["O", 0.8153, 0.3438, 0.193], ["Si", 0.3551, 0.4971, 0.6082], ["Si", 0.2482, 0.6784, 0.7667], ["O", 0.2507, 0.5648, 0.6785], ["Si", 0.085, 0.5698, 0.4432], ["O", 0.9101, 0.3701, 0.7641], ["O", 0.5946, 0.3179, 0.2144], ["La", 0.6761, 0.116, 0.2654], ["O", 0.0864, 0.2576, 0.5176], ["O", 0.2962, 0.0865, 0.5834], ["O", 0.115, 0.0245, 0.074], ["O", 0.9875, 0.7616, 0.6381], ["La", 0.1567, 0.428, 0.1509], ["La", 0.3215, 0.7251, 0.3696], ["La", 0.1283, 0.7385, 0.0495], ["O", 0.6944, 0.2093, 0.0362], ["La", 0.5377, 0.4864, 0.8888], ["O", 0.6296, 0.723, 0.7788], ["O", 0.3611, 0.1312, 0.0547], ["Si", 0.6905, 0.3293, 0.109], ["La", 0.3236, 0.9918, 0.1941], ["O", 0.5881, 0.1965, 0.4421], ["O", 0.683, 0.4539, 0.0425], ["O", 0.4235, 0.7986, 0.1625], ["O", 0.925, 0.8232, 0.3837], ["O", 0.3492, 0.3403, 0.1648], ["Si", 0.1509, 0.3573, 0.5935], ["Si", 0.3469, 0.2704, 0.0372], ["O", 0.9365, 0.0945, 0.4269], ["La", 0.832, 0.5853, 0.0986], ["O", 0.8289, 0.6394, 0.8851], ["O", 0.182, 0.0896, 0.851], ["O", 0.9491, 0.5914, 0.4091], ["O", 0.0246, 0.2726, 0.2936], ["O", 0.7711, 0.5175, 0.6653], ["O", 0.6751, 0.0093, 0.655], ["Si", 0.8551, 0.7007, 0.3936], ["Si", 0.112, 0.7989, 0.5886], ["La", 0.838, 0.9468, 0.5586], ["La", 0.0368, 0.2399, 0.876], ["O", 0.3143, 0.9316, 0.4167], ["O", 0.8401, 0.9934, 0.965], ["O", 0.9108, 0.8094, 0.0916], ["Si", 0.6096, 0.282, 0.5543], ["O", 0.8874, 0.1209, 0.1892], ["La", 0.4612, 0.4023, 0.3331], ["Si", 0.9281, 0.2536, 0.1811], ["O", 0.5269, 0.223, 0.6573], ["O", 0.7276, 0.9344, 0.1655], ["O", 0.6809, 0.354, 0.8133], ["O", 0.2221, 0.7916, 0.6793], ["O", 0.2908, 0.3761, 0.5568], ["O", 0.1742, 0.5265, 0.3449], ["O", 0.5117, 0.6452, 0.0218], ["Si", 0.7764, 0.3829, 0.7126], ["La", 0.5999, 0.6232, 0.5809], ["O", 0.2888, 0.6105, 0.1097], ["O", 0.114, 0.932, 0.5355], ["O", 0.917, 0.07, 0.7665], ["La", 0.9657, 0.5773, 0.7385], ["O", 0.0764, 0.4788, 0.5573], ["O", 0.4709, 0.5983, 0.2546], ["O", 0.6968, 0.9628, 0.4155], ["O", 0.0258, 0.5686, 0.091], ["La", 0.9999, 0.952, 0.2478], ["Si", 0.7985, 0.8893, 0.0554], ["O", 0.3976, 0.5668, 0.4925], ["O", 0.5061, 0.7857, 0.4678], ["O", 0.0467, 0.908, 0.8879], ["O", 0.5061, 0.0055, 0.2823], ["O", 0.1725, 0.8328, 0.2311], ["Si", 0.4231, 0.6555, 0.1304], ["O", 0.1595, 0.0948, 0.3786], ["La", 0.3499, 0.1826, 0.7684], ["O", 0.1421, 0.6979, 0.4865], ["Si", 0.2243, 0.0144, 0.4869], ["O", 0.5836, 0.4134, 0.5035], ["O", 0.7038, 0.8108, 0.9756], ["O", 0.3731, 0.6955, 0.8266], ["O", 0.4848, 0.0323, 0.8276], ["O", 0.2182, 0.3085, 0.9826], ["Si", 0.043, 0.1824, 0.407], ["La", 0.6633, 0.137, 0.8165], ["Si", 0.748, 0.7504, 0.8494], ["La", 0.5185, 0.0042, 0.5215], ["O", 0.4405, 0.3129, 0.935], ["La", 0.47, 0.8464, 0.9122], ["O", 0.9978, 0.3023, 0.0689], ["O", 0.7614, 0.7188, 0.4987], ["O", 0.7453, 0.2831, 0.6103], ["O", 0.2681, 0.8938, 0.9647], ["O", 0.1348, 0.6545, 0.8488], ["La", 0.6135, 0.8132, 0.2979], ["O", 0.8356, 0.85, 0.7902], ["Si", 0.1607, 0.9868, 0.9451], ["O", 0.4629, 0.4837, 0.697]]}, "structure_after_r2scan": {"lattice_angstrom": [[11.557, -0.073, -0.415], [-0.073, 11.181, 0.024], [-0.415, 0.024, 11.458]], "sites_fractional": [["O", 0.7714, 0.6698, 0.2669], ["Si", 0.9119, 0.95, 0.8539], ["O", 0.1563, 0.3267, 0.734], ["O", 0.8169, 0.3357, 0.1843], ["Si", 0.3539, 0.4979, 0.6023], ["Si", 0.2531, 0.6818, 0.7637], ["O", 0.2604, 0.5748, 0.6688], ["Si", 0.0779, 0.5734, 0.4459], ["O", 0.9126, 0.378, 0.7743], ["O", 0.6014, 0.3069, 0.2049], ["La", 0.6869, 0.112, 0.2702], ["O", 0.0761, 0.2618, 0.5224], ["O", 0.3032, 0.0881, 0.5834], ["O", 0.1239, 0.0366, 0.0708], ["O", 0.9889, 0.7746, 0.632], ["La", 0.1569, 0.4205, 0.1629], ["La", 0.3135, 0.7209, 0.3652], ["La", 0.1275, 0.7332, 0.0455], ["O", 0.6893, 0.2059, 0.023], ["La", 0.5366, 0.4952, 0.8851], ["O", 0.6329, 0.6994, 0.7798], ["O", 0.3642, 0.134, 0.0464], ["Si", 0.6888, 0.3234, 0.1004], ["La", 0.3265, 0.9962, 0.1895], ["O", 0.5924, 0.2012, 0.44], ["O", 0.6787, 0.455, 0.0437], ["O", 0.4231, 0.8008, 0.1628], ["O", 0.9171, 0.8271, 0.3818], ["O", 0.3533, 0.3368, 0.1701], ["Si", 0.1465, 0.3621, 0.5997], ["Si", 0.3446, 0.2762, 0.0374], ["O", 0.9319, 0.0969, 0.4218], ["La", 0.839, 0.5768, 0.1044], ["O", 0.8367, 0.6292, 0.8945], ["O", 0.1837, 0.0862, 0.8464], ["O", 0.9424, 0.592, 0.4064], ["O", 0.0201, 0.276, 0.2924], ["O", 0.7753, 0.5212, 0.6621], ["O", 0.6775, 0.0014, 0.6526], ["Si", 0.8485, 0.701, 0.3879], ["Si", 0.1116, 0.8065, 0.5854], ["La", 0.8405, 0.9497, 0.5599], ["La", 0.0443, 0.2417, 0.8765], ["O", 0.31, 0.9391, 0.4105], ["O", 0.8334, 0.9862, 0.9629], ["O", 0.91, 0.8122, 0.1025], ["Si", 0.6122, 0.2807, 0.5587], ["O", 0.8913, 0.1104, 0.1818], ["La", 0.4849, 0.3982, 0.3255], ["Si", 0.9283, 0.2472, 0.1736], ["O", 0.5306, 0.2171, 0.6531], ["O", 0.7144, 0.9308, 0.1556], ["O", 0.6844, 0.3624, 0.8132], ["O", 0.22, 0.801, 0.6828], ["O", 0.2808, 0.3752, 0.5618], ["O", 0.16, 0.5287, 0.3503], ["O", 0.499, 0.641, 0.0282], ["Si", 0.7787, 0.3881, 0.7195], ["La", 0.6001, 0.6241, 0.579], ["O", 0.2867, 0.6087, 0.1279], ["O", 0.1172, 0.9385, 0.526], ["O", 0.9103, 0.0662, 0.7729], ["La", 0.963, 0.5889, 0.7379], ["O", 0.0728, 0.4863, 0.5633], ["O", 0.4812, 0.6015, 0.2608], ["O", 0.6982, 0.9645, 0.416], ["O", 0.0308, 0.5636, 0.0931], ["La", 0.0099, 0.9466, 0.2541], ["Si", 0.7944, 0.8855, 0.0585], ["O", 0.3941, 0.5605, 0.4847], ["O", 0.5024, 0.7877, 0.4624], ["O", 0.0428, 0.9054, 0.8965], ["O", 0.5088, 0.0096, 0.2812], ["O", 0.1728, 0.8299, 0.2254], ["Si", 0.4217, 0.6539, 0.1367], ["O", 0.1549, 0.106, 0.3812], ["La", 0.3547, 0.1769, 0.7695], ["O", 0.1374, 0.7053, 0.485], ["Si", 0.2268, 0.0201, 0.483], ["O", 0.5887, 0.4157, 0.5101], ["O", 0.7065, 0.796, 0.975], ["O", 0.378, 0.7029, 0.8282], ["O", 0.4916, 0.031, 0.8313], ["O", 0.2119, 0.3133, 0.992], ["Si", 0.0376, 0.1869, 0.4079], ["La", 0.6729, 0.1345, 0.8126], ["Si", 0.7501, 0.7361, 0.8537], ["La", 0.5202, 0.0053, 0.515], ["O", 0.4266, 0.3282, 0.9366], ["La", 0.4679, 0.8525, 0.9288], ["O", 0.9951, 0.2987, 0.0668], ["O", 0.7558, 0.7163, 0.4861], ["O", 0.7469, 0.2799, 0.6215], ["O", 0.2666, 0.8938, 0.972], ["O", 0.1455, 0.6504, 0.8423], ["La", 0.6102, 0.8093, 0.2983], ["O", 0.836, 0.8357, 0.7933], ["Si", 0.1618, 0.9892, 0.9465], ["O", 0.4652, 0.4827, 0.6913]]}, "run_times": ["r²SCAN and HSE06 on the channel's crystal in our DFT code (4 atoms): 11 s on 16 vCPUs (Intel Xeon).", "melt, quench and vibrations of the glass with PET-MAD, 6 runs (99 atoms): 2,179 to 2,580 s each on 4 vCPUs (AMD EPYC).", "r²SCAN relaxation of the glass in our DFT code, 6 runs (99 atoms): 121 to 336 s each on 16 vCPUs (AMD EPYC, Intel Xeon).", "levels of the glass in our DFT code, once with HSE06 and twice with dielectric-dependent PBE0, 6 runs (99 atoms): 197 to 767 s each on 16 vCPUs (AMD EPYC, Intel Xeon).", "melt and quench of the insulator on the channel with PET-MAD, 10 runs (287 atoms): 859 to 2,000 s each on 16 vCPUs (AMD EPYC, Intel Xeon).", "r²SCAN relaxation of the stack in our DFT code, 10 runs (377 atoms): 502 to 1,003 s each on 16 vCPUs (AMD EPYC, Intel Xeon)."]}